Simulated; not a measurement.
{"formula": "Ba5Ga2Al3Sn", "space_group": "P-6m2", "property": "surface energy and work function", "of": {"face": "(1 0 -1 1)", "terminations": ["Ba, with half a plane of Ba at 0.62 Å and GaAl2Sn at 2.16 Å beneath it as cut", "half a plane of Ba, with Al at 0.75 Å beneath it as cut"]}, "method": {"name": "r²SCAN on a slab", "program": "dft", "known_error": "In our r²SCAN tests, work functions were 0.2 eV too low on average and up to 0.7 (37 faces of 16 crystals), and five elements' mean surface energies within 21% of measurement; compounds' are untested."}, "notes": ["The surface stress is rough: in our test on one face of a metal, it went from 0.8 to 1.9 N/m with the mesh and the thickness.", "The cut isn't flat, but goes round some atoms.", "The slab's two sides differ, so its energy and stress are their means, and any pair of numbers is in the order of the terminations.", "The slab is bare and stoichiometric. A learned potential (PET-OMat) chose its cut and starting positions, from which r²SCAN relaxed it, with its middle held. A reconstruction may have been missed, and no other thickness was tried.", "The values leave out spin–orbit coupling."], "structure": {"cell": {"a": 5.99, "c": 11.192}, "sites": [["Ba", "1a", 0, 0, 0], ["Ba", "2h", "1/3", "2/3", 0.3261], ["Ba", "2i", "2/3", "1/3", 0.2014], ["Ga", "2g", 0, 0, 0.3227], ["Al", "3k", 0.8257, 0.1743, 0.5], ["Sn", "1c", "1/3", "2/3", 0]], "relaxed_in": "r²SCAN", "starting_structure": "a calculated one from the Open Quantum Materials Database", "slab": {"atoms": 33, "thickness_A": 14.1, "surface_cell": {"a": 5.99, "b": 12.69, "gamma": 76.4}}}, "values": {"mean_surface_energy_J_per_m2": 0.67, "work_function_eV": [2.1, 2.18], "mean_tensile_surface_stress_averaged_over_directions_N_per_m": 0.8, "outer_atoms_move_out_from_slab_middle_A": [{"Ba": -0.24}, {"Ba": -0.03}]}, "ground_state": {"method": "r²SCAN", "program": "dft", "energy_above_hull_meV_per_atom": 0, "magnetic_order": "none"}, "notes_on_the_results": {"notes": ["The cut breaks 10.8 Ba–Ba (3.73 to 4.51 Å), 8.1 Ba–Al (3.57 to 3.73 Å), 6.8 Ba–Ga (3.46 to 3.71 Å), 6.8 Ba–Sn (3.46 to 4.13 Å) and 2.7 Al–Al (2.86 Å) bonds per nm², for the two new faces together.", "Another cut of this face gives 0.66 J/m², as the mean of its two sides."]}, "run_times": {"this_property": ["The learned potential PET-OMat, first guess at the structure, which DFT may not use (11 atoms): 12 s on 4 vCPUs (AMD EPYC).", "The learned potential PET-OMat, screening and relaxations of candidate slabs, 3 runs (at most 112 atoms): from 72 s (1 face) to 5.3 min (12 faces) on 16 vCPUs (AMD EPYC), summing to 7.8 min.", "r²SCAN relaxation in a fixed cell, 6 runs (cell with vacuum): from 10 s (11 atoms, 49 k-points, 5 steps) to 1.9 min (33 atoms, 21 k-points, 6 steps) on 16 vCPUs (Intel Xeon), summing to 6.8 min.", "r²SCAN single point (11 atoms, 100 k-points, cell with vacuum): 35 s on 4 vCPUs (Intel Xeon).", "r²SCAN single point, 9 runs: from 18 s (11 atoms, 600 k-points) to 2.5 min (33 atoms, 50 k-points, cell with vacuum) on 16 vCPUs (Intel Xeon), summing to 11 min.", "Together these used 7.0 vCPU-hours.", "These runs were for 6 cuts of its faces together."]}}